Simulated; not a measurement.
{"formula": "MgPtZn11", "space_group": "C2/m", "property": "Bader charges", "method": {"name": "r²SCAN, with Bader's analysis of the density", "program": "our DFT code", "known_error": "In our tests on over 100 crystals, our DFT code's and VASP's mean charges of an element differed by 0.01 e in the median, and by about 0.3 e at most, in perchlorates, where our DFT code's match a calculation with all the electrons."}, "notes": ["Sites are numbered by element in the order of the structure's list, and are given only where an element's atoms differ by 0.05 e or more.", "A Bader charge is not an oxidation state: in a salt it's usually smaller, and in an alloy it also counts how the atoms share the space.", "Our own script averages the atoms' charges, and gives any maximum of the density on a bond between two like atoms of a non-metal or metalloid to those atoms.", "Electrons between the atoms, as in an electride, count as an atom's unless the density has a maximum there.", "The values leave out spin–orbit coupling."], "values": {"mean_charges_e": {"Mg": 1.62, "Pt": -1.36, "Zn": -0.02}, "charges_of_unlike_sites_e": {"Zn1": 0.11, "Zn2": -0.15, "Zn3": -0.05, "Zn4": 0.04}, "mean_basin_volumes_Å3": {"Mg": 7.0, "Pt": 22.4, "Zn": 15.1}}, "structure": {"cell": {"a": 5.139, "b": 12.6, "c": 6.531, "beta": 112.09}, "sites": [["Mg", "2a", 0, 0, 0], ["Pt", "2c", 0, 0, 0.5], ["Zn", "2d", 0, 0.5, 0.5], ["Zn", "4e", 0.25, 0.25, 0], ["Zn", "8j", 0.1054, 0.3892, 0.2143], ["Zn", "8j", 0.1688, 0.1742, 0.3528]], "relaxed_in": "r²SCAN", "starting_structure": "a calculated one from the Alexandria database"}, "ground_state": {"method": "r²SCAN", "program": "our DFT code", "energy_above_hull_meV_per_atom": 55, "magnetic_order": "none"}, "run_times": {"this_property": ["Our DFT code, r²SCAN single point with Bader charges (13 atoms, 450 k-points): 22 s on 16 vCPUs (AMD EPYC)."]}}